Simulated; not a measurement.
{"formula": "Ca2AgFeO3Se", "space_group": "P4/nmm", "property": "magnetocrystalline anisotropy and orbital moments", "method": {"name": "r²SCAN with spin–orbit coupling, in the projected form, by second variation", "program": "dft", "known_error": "On insulators with first-row d³ or high-spin d⁵ ions in our tests, it missed the measured anisotropy by up to 0.35 meV per magnetic atom. On eight of those in the DFT code, second variation missed by up to 0.13 meV, which was half of that crystal's measured value, and gave the wrong sign for one with a tiny anisotropy. r²SCAN has no unique form for spins that can tilt. On 60 random magnets with small cells, in the DFT code but with older PAW data and coarser k-meshes, the spin–orbit part in its multicollinear form, which we trust less, differed from the projected form's by a median of 21%, and had the other sign for 6. In the projected form, second variation came within 10% of self-consistent runs for 56 of the 58 of those that had both."}, "notes": ["In the calculated order, spins are opposed in all of the Fe–Fe pairs at 3.88 Å and in none at 5.48 Å. The real crystal's pattern can be another.", "The anisotropy is for 0 K, and includes the dipolar energy. We haven't tested the orbital moments against measurements.", "An element's sites are numbered as they come in the structure.", "The remaining notes are on the crystal's structure and ground state.", "r²SCAN can choose the wrong magnetic order, or give one to a crystal that really has none."], "caution": "The crystal's structure or ground state is in some doubt; see the notes after the results.", "values": {"anisotropy_constant_MJ_per_m3": -0.21, "anisotropy_energy_meV_per_magnetic_atom": -0.16, "easy_plane_at_right_angles_to": "c", "direction_is_clear_of_the_known_error": false, "orbital_moments_μB": {"spins along c": {"Fe": 0.016, "O1": 0.0}, "spins along [110]": {"Fe": 0.017, "O1": 0.002}}}, "structure": {"origin_choice": 2, "cell": {"a": 3.877, "c": 16.014}, "sites": [["Ag", "2a", 0.75, 0.25, 0], ["Ca", "2c", 0.25, 0.25, 0.2136], ["Ca", "2c", 0.25, 0.25, 0.4191], ["Fe", "2c", 0.25, 0.25, 0.6747], ["O", "2c", 0.25, 0.25, 0.5577], ["O", "4f", 0.75, 0.25, 0.3053], ["Se", "2c", 0.25, 0.25, 0.8755]], "relaxed_in": "r²SCAN", "starting_structure": "a calculated one from the Open Quantum Materials Database"}, "ground_state": {"method": "r²SCAN", "program": "dft", "energy_above_hull_meV_per_atom": 26, "magnetic_order": "antiferromagnetic"}, "notes_on_the_results": {"notes": ["Spin–orbit coupling is added to the collinear state by second variation. In r²SCAN the spin moments within atomic spheres are Fe ±3.61, O1 ±0.20 μB. Without spin–orbit coupling, and on a rough k-mesh, the gap is about 1.6 eV.", "The spins come out lying in the plane at right angles to c. Along c they cost 0.161 meV per magnetic atom more, so K = −0.215 MJ/m³. In our tests on insulators semilocal functionals have missed by as much as this K, so which direction is easiest is in some doubt. The order has less symmetry than the crystal, and these directions are for one of its domains.", "In meV per magnetic atom, the energy along [110] less that along c is made of −0.208 from spin–orbit coupling in second variation and +0.046 from the dipolar fields between the atoms (without a sample's shape). Half the change in each element's spin–orbit energy is Ag −0.001, Ca +0.001, Fe −0.199, O −0.006, Se −0.004. That splits what two elements cause together equally between them, and would add up to the first part if second order were exact.", "Orbital moments are means over a site's atoms, projected on orthogonalised (Löwdin) atomic orbitals, in second variation, and positive where parallel to the atom's spin.", "The dipolar part is summed over the spin density of the run without spin–orbit coupling. It leaves out each atom's field on itself, taking an atom to be all the points that lie nearest to it. With touching spheres as the atoms, it would be +0.057 meV per magnetic atom, in place of +0.046.", "In its projected form, r²SCAN sees the spin density only along the direction that is being tested, so a tilt of the spins away from that direction has no exchange field.", "The finest k-mesh has 144 points, with a smearing of 0.05 eV. The directions are compared by their free energies at that smearing. The PAW data and the cutoff, of 594 eV, are the defaults of the DFT code.", "The remaining notes are on the crystal's structure and ground state.", "Without a U, the gap in r²SCAN of a compound with moments on an open d shell can be several times too narrow."]}, "run_times": {"this_property": ["r²SCAN single point (32 atoms, 18 k-points, spin-polarised): 42 s on 8 vCPUs (Intel Xeon).", "NumPy and SciPy, dipolar sum over the spin density: 36 s on 8 vCPUs (Intel Xeon).", "r²SCAN single point with force-theorem magnetic anisotropy, continued from the converged state, 2 runs (32 atoms, 18 k-points, spin-polarised): 2.0 min and 6.0 min (144-point k-mesh for the non-self-consistent bands) on 8 vCPUs (Intel Xeon).", "Together these used 75 vCPU-minutes."]}}